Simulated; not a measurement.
{"formula": "Sc2Ru6BC", "space_group": "Fm-3m", "property": "optical response and colour of a metal", "method": {"name": "r²SCAN", "program": "dft", "known_error": "In our tests on 21 metals, its reflectance near 633 nm missed the measured one by 4 percentage points in the median, but by 19 to 28 in copper, TiN and AuAl₂, and in an earlier test by 38 in VN."}, "notes": ["The spectrum is that of independent particles, without local fields or spin–orbit coupling. The free electrons' damping isn't calculated, but taken as 0.1 eV. The transitions between bands are smeared by 0.1 eV, and their lifetimes, which would smooth peaks and dips, are left out.", "A reflectance is a flat surface's at normal incidence, and the colour is that of its mirror reflection in daylight. They and ε are means over polarisations. The film is free-standing and has that mean ε, and the sunlight is AM1.5G. The sphere is far smaller than the wavelength, and a value for a range is a mean over photon energy. The dip is the lowest clear local minimum from 390 to 750 nm, and its place is only rough.", "The lowest plasmon is taken as the first energy at which ε₁ rises through zero with an ε₂ under 2, or under 5 if that zero is sharp. The strongest peak of energy loss can lie far higher. Over 8 eV ε₁ often grazes zero, so the plasmon can be many eV wide, and another zero could have counted. Its energy hasn't been tested against measurement."], "structure": {"cell": {"a": 8.157}, "sites": [["Sc", "8c", 0.25, 0.25, 0.25], ["Ru", "24e", 0.253, 0, 0], ["B", "4a", 0, 0, 0], ["C", "4b", 0.5, 0.5, 0.5]], "relaxed_in": "r²SCAN", "starting_structure": "a calculated one from the Alexandria database"}, "values": {"unscreened_plasma_energy_of_free_electrons_eV": 3.98, "lowest_plasmon_eV": 10.33, "interband_onset_eV": null, "reflectance_percent": {"450 nm": 55, "550 nm": 41, "633 nm": 43, "650 nm": 44}, "permittivity_at_633_nm": {"ε1": 10, "ε2": 15}, "dip_in_reflectance": {"wavelength_nm": 550, "reflectance_percent": 41}, "interband_ε2": {"0.5 eV": 67, "0.75 eV": 29, "1 eV": 19, "1.25 eV": 13, "1.5 eV": 14, "2 eV": 14, "3 eV": 29, "5 eV": 8.4}, "colour_CIELAB": {"L*": 71, "a*": 6, "b*": -12, "C*": 14}, "sunlight_absorbed_by_an_opaque_piece_percent": 48, "daylight_through_a_10_nm_film_percent": 29, "absorption_of_a_small_sphere_in_water_um2_per_um3": {"400 to 700 nm": 7.1, "700 to 1350 nm": 7.0}, "mean_interband_ε2_from_800_to_2500_nm": 24}, "ground_state": {"method": "r²SCAN", "program": "dft", "energy_above_hull_meV_per_atom": 80, "magnetic_order": "none"}, "notes_on_the_results": {"notes": ["The mean ε₁ first rises through zero at 1.22 eV, but with an ε₂ of 14 that is too damped to count as a plasmon. The lowest zero that is sharp, or has little loss, is the plasmon at 10.33 eV.", "Up to 8 eV, the mean ε₂ of the transitions between bands has local peaks of 36 at 2.9 eV and 6.6 at 7.4 eV. It is already over 1 at 0.3 eV, the lowest energy that is looked at, so no onset is given. A clear window, in which it stays under 1 just above the plasmon, is looked for only where the plasmon lies under 5 eV.", "Between 0.5 and 5 eV, a small sphere of it in water absorbs with its most prominent peak at 1.20 eV, where its cross-section for each volume is 8.7 μm² per μm³ and ε is −0.94 + 14i. By 5 eV that cross-section has risen further, to 57. The sphere's plasmon needs ε₁ near −3.5 and a small ε₂."]}, "run_times": {"this_property": ["r²SCAN single point with independent-particle optics (10 atoms, 432 k-points, 147 bands, k·p interpolation between the k-points): 78 s on 4 vCPUs (Intel Xeon)."]}}